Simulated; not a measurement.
{"formula": "Ag7Zn2Ga3", "space_group": "P2/m", "property": "Bader charges", "method": {"name": "r²SCAN, with Bader's analysis of the density", "program": "our DFT code", "known_error": "In our tests on over 100 crystals, our DFT code's and VASP's mean charges of an element differed by 0.01 e in the median, and by about 0.3 e at most, in perchlorates, where our DFT code's match a calculation with all the electrons."}, "notes": ["Sites are numbered by element in the order of the structure's list, and are given only where an element's atoms differ by 0.05 e or more.", "A Bader charge is not an oxidation state: in a salt it's usually smaller, and in an alloy it also counts how the atoms share the space.", "Our own script averages the atoms' charges, and gives any maximum of the density on a bond between two like atoms of a non-metal or metalloid to those atoms.", "Electrons between the atoms, as in an electride, count as an atom's unless the density has a maximum there."], "values": {"mean_charges_e": {"Ag": -0.13, "Zn": 0.22, "Ga": 0.16}, "charges_of_unlike_sites_e": {"Ag1": -0.06, "Ag2": -0.14, "Ag3": -0.1, "Ag4": -0.18}, "mean_basin_volumes_Å3": {"Ag": 17.8, "Zn": 14.7, "Ga": 16.1}}, "structure": {"cell": {"a": 5.269, "b": 2.861, "c": 13.498, "beta": 95.13}, "sites": [["Ag", "1a", 0, 0, 0], ["Ag", "2m", 0.29, 0, 0.834], ["Ag", "2n", 0.2179, 0.5, 0.1763], ["Ag", "2n", 0.2464, 0.5, 0.4856], ["Zn", "2n", 0.0886, 0.5, 0.673], ["Ga", "1e", 0.5, 0.5, 0], ["Ga", "2m", 0.4579, 0, 0.3388]], "relaxed_in": "r²SCAN", "starting_structure": "a calculated one from the Alexandria database"}, "ground_state": {"method": "r²SCAN", "program": "our DFT code", "energy_above_hull_meV_per_atom": 92, "magnetic_order": "none"}, "run_times": {"this_property": ["Our DFT code, r²SCAN single point with Bader charges (12 atoms, 432 k-points): 29 s on 16 vCPUs (Intel Xeon)."]}}